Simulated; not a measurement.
{"formula": "PrPt2", "space_group": "Fd-3m", "property": "relaxed structure and ground state", "method": {"name": "PBE+D3", "program": "our DFT code", "in_general": "The crystal is relaxed with density functional theory in our DFT code, a plane-wave PAW code, using PBE+D3, with spin. That is PBE, a GGA functional, with the D3(BJ) correction for dispersion forces. DFT starts from a learned potential's guess (PET-MAD or PET-OMat) where that lies near the starting structure, and from the starting structure too where the guess goes far. A few collinear magnetic orders are tried wherever a moment survives, and the relaxation keeps the starting symmetry unless such an order lowers it. All this is at 0 K, for perfectly ordered crystals, without zero-point energy, spin–orbit coupling or a Hubbard U.", "caveats": ["Holding 4f in the core can leave false steps in formation energy against La and Lu, which keep it in the valence. We haven't measured them in PBE+D3. A frozen 4f shell overstates the lanthanides' contraction. In our r²SCAN tests against measured cells, insulators' volumes were typically 2% too large with Pr or Nd and 1 to 2% too small with Dy to Tm, against 0.5% too large with Y, La or Lu.", "Our PAW files hold the 4f electrons of Pr in the core, as those of a trivalent ion, so its 4f moments and levels are left out unless a method treats that shell by name."]}, "notes": ["Pr is calculated as trivalent, with its 4f electrons held in the core, so their moment and levels are left out. Its PAW file is pslibrary's, regenerated by Quantum ESPRESSO 7.5's atomic code with an added f projector that was set by agreement with VASP.", "Holding 4f in the core can leave false steps in formation energy against La and Lu, which keep it in the valence. We haven't measured them in PBE+D3. A frozen 4f shell overstates the lanthanides' contraction. In our r²SCAN tests against measured cells, insulators' volumes were typically 2% too large with Pr or Nd and 1 to 2% too small with Dy to Tm, against 0.5% too large with Y, La or Lu."], "structure": {"origin_choice": 2, "cell": {"a": 7.75}, "sites": [["Pr", "8a", 0.125, 0.125, 0.125], ["Pt", "16d", 0.5, 0.5, 0.5]], "relaxed_in": "PBE+D3", "starting_structure": "a measured one from the Crystallography Open Database", "before_relaxation": {"space_group": "Fd-3m", "origin_choice": 2, "cell": {"a": 7.709}, "sites": [["Pr", "8a", 0.125, 0.125, 0.125], ["Pt", "16d", 0.5, 0.5, 0.5]]}}, "values": {"volume_Å3_per_atom": 19.4, "density_g_per_cm3": 15.15, "formation_energy_eV_per_atom": -1.002, "band_gap_eV": 0.0, "magnetic_order_without_4f_moments": "none"}, "measured": ["Measured at an unlisted temperature: a = 7.709 Å (Cryst. Electr. Field Eff. f-Electron Magn., Proc. 4th Int. Conf. 1981, 13, 1982; COD 1538203). The relaxed volume is 1.6% larger."], "notes_on_the_results": {"notes": ["Relaxed PrPt₂: space group Fd-3m, 6 atoms in the primitive cell, 19.40 Å³ per atom, 15.15 g/cm³", "Neighbours: Pr has 12 Pt at 3.21 Å and 4 Pr at 3.36 Å. Pt has 6 Pt at 2.74 Å and 6 Pr at 3.21 Å [icosahedron].", "Formation energy: −1.002 eV per atom, from double hcp Pr (space group P6_3/mmc) and fcc Pt (space group Fm-3m).", "Magnetism: no moments. No lower state came from starting with parallel spins. Pr's 4f moment is left out, since its 4f electrons are held in the core.", "Band gap (PBE+D3): none, so it is a metal. Its electrons could fill whole bands, but these overlap the next by at least 0.70 eV. The density of states at the Fermi level, averaged over about 0.1 eV, is 0.30 per eV per atom."]}, "run_times": {"this_calculation": ["The learned potential PET-OMat, first guess at the structure, which DFT may not use (6 atoms): 7 s on 4 vCPUs (Intel Xeon).", "Our DFT code, PBE+D3 single point, 5 runs (6 atoms): from 1 s (7×7×7 k-mesh, light settings) to 4 s (7×7×7 k-mesh, spin-polarised, light settings) on 4 vCPUs (AMD EPYC), summing to 13 s.", "Our DFT code, PBE+D3 relaxation (6 atoms, 7×7×7 k-mesh, 5 steps): 7 s on 4 vCPUs (AMD EPYC).", "Our DFT code, PBE+D3 single point with band energies (6 atoms, 7×7×7 k-mesh, bands at 72 k-points): 4 s on 4 vCPUs (AMD EPYC).", "s-dftd3, D3 dispersion energies at several volumes (6 atoms): 1 s on 4 vCPUs (AMD EPYC).", "Together these used 2.1 vCPU-minutes."]}}